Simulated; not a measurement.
{"formula": "Rb3KBr4", "space_group": "Pm-3m", "property": "Bader charges", "method": {"name": "r²SCAN+rVV10, with Bader's analysis of the density", "program": "our DFT code", "known_error": "In our tests on over 100 crystals, our DFT code's and VASP's mean charges of an element differed by 0.01 e in the median, and by about 0.3 e at most, in perchlorates, where our DFT code's match a calculation with all the electrons."}, "notes": ["A Bader charge is not an oxidation state: in a salt it's usually smaller, and in an alloy it also counts how the atoms share the space.", "Our own script averages the atoms' charges, and gives any maximum of the density on a bond between two like atoms of a non-metal or metalloid to those atoms.", "The remaining notes are on the crystal's structure and ground state.", "The gap of a halide in r²SCAN+rVV10 is typically 25 to 35% too narrow, by our tests."], "values": {"mean_charges_e": {"Rb": 0.83, "K": 0.85, "Br": -0.84}, "mean_basin_volumes_Å3": {"Rb": 29.1, "K": 23.9, "Br": 49.0}}, "structure": {"cell": {"a": 6.781}, "sites": [["Rb", "3c", 0, 0.5, 0.5], ["K", "1a", 0, 0, 0], ["Br", "1b", 0.5, 0.5, 0.5], ["Br", "3d", 0.5, 0, 0]], "relaxed_in": "r²SCAN+rVV10", "starting_structure": "a calculated one from the Open Quantum Materials Database"}, "ground_state": {"method": "r²SCAN+rVV10", "program": "our DFT code", "energy_above_hull_meV_per_atom": 9, "magnetic_order": "none"}, "notes_on_the_results": {"notes": ["The remaining notes are on the crystal's structure and ground state.", "The crystal's relaxation began in space group Pm with 8 atoms in the primitive cell, and ended within 0.03 Å of the higher symmetry of space group Pm-3m."]}, "run_times": {"this_property": ["Our DFT code, r²SCAN+rVV10 single point with Bader charges (8 atoms, 128 k-points): 31 s on 4 vCPUs (Intel Xeon)."]}}